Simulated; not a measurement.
{"formula": "ZrF4", "space_group": "P2_1/c", "property": "point defect", "of": {"defect": "interstitial F"}, "method": {"name": "HSE06 supercell at one k-point, with the atoms held where r²SCAN left them after a search in PBEsol, and corrected for its size", "program": "VASP 6.6.1, with our DFT code for the band gap and the permittivities, and pydefect 0.10.1 for the correction", "known_error": "This sort of defect wasn't checked systematically, but donors' levels deeper than 0.1 eV were 0.3 eV from measured ones on average, and anion vacancies' 0.5 eV."}, "notes": ["Charges from +1 to −1 were calculated, in a supercell of 80 atoms whose images lie 10.1 Å apart. There, at one mean-value k-point, away from Γ, VASP relaxed eleven defect structures with PBEsol, and then, with r²SCAN, the best at each charge that the defect held. A relaxation stops, often at its first step in the second functional, once it is predicted to gain under 4 meV more in the first or 8 meV in the second, and that gain is counted. One that runs out of steps may have up to 50 meV left. The size correction (after Kumagai and Oba) uses a static permittivity of 8.7 to 12.4 by axis.", "Each charge's spin was chosen at a k-point that splits degenerate levels, and in PBEsol unless another came close there, so a higher one may be the true one. Only its likeliest places were calculated, so a lower one may have been missed. Only the nearest neighbours are listed, so longer bonds may be left out.", "The remaining notes are on the crystal's structure and ground state.", "The measured crystal that matches it was made under high pressure, and may be only metastable at normal pressure.", "The gap of a halide in r²SCAN is typically 25 to 35% too narrow, by our tests."], "caution": "Some of these results are doubtful; see the notes after them.", "structure": {"cell": {"a": 5.589, "b": 5.602, "c": 7.98, "beta": 105.91}, "sites": [["Zr", "4e", 0.2117, 0.1666, 0.1698], ["F", "4e", 0.0053, 0.0399, 0.7086], ["F", "4e", 0.1414, 0.6578, 0.5213], ["F", "4e", 0.3131, 0.2405, 0.4522], ["F", "4e", 0.4827, 0.0423, 0.7348]], "relaxed_in": "r²SCAN", "starting_structure": "a measured one from the Crystallography Open Database"}, "values": {"host_band_gap_eV": 7.84, "stable_charges": [1, 0, -1], "transition_levels": [{"charges": "+1/0", "above_valence_band_eV": 1.39, "below_conduction_band_eV": 6.45}, {"charges": "0/-1", "above_valence_band_eV": 2.39, "below_conduction_band_eV": 5.45}]}, "ground_state": {"method": "r²SCAN", "program": "our DFT code", "energy_above_hull_meV_per_atom": 0, "magnetic_order": "none"}, "notes_on_the_results": {"notes": ["VASP then ran HSE06 on three of the defect's structures and on the perfect cell, with the atoms held. Those are the states that were stable in r²SCAN or might become so, and the hybrid hasn't tested any other charge. The valence-band top is the perfect cell's highest level, moved by r²SCAN's step from its k-point to the true top, and the gap of 7.8 eV is HSE06's by our DFT code.", "As the Fermi level rises through the gap, the defect's charge goes from +1 to 0, then −1. (+1/0) lies 1.39 eV above the valence-band top and 6.45 eV below the conduction-band bottom. (0/−1) lies 2.39 eV above the valence-band top and 5.45 eV below the conduction-band bottom.", "Counting from the valence-band top, the study from r²SCAN's energies, in the same gap, has (+1/0) at 1.55 eV; (0/−1) at 2.42 eV.", "At a charge of −1, it has 2 Zr at 2.17 Å and 6 F at 2.24 to 2.63 Å, and one F atom has moved 0.9 Å away from it. At a charge of 0, with one unpaired electron and 95% of the atoms' spin on two F, it has 1 F at 1.90 Å and 1 Zr at 2.22 Å. At a charge of +1, it has 2 F at 1.59 to 1.76 Å.", "At a charge of +1, HSE06 leaves a force of 1.4 eV/Å, net of any in the perfect cell, on an atom, so that state might gain up to some tenths of an eV by relaxing.", "In the study in r²SCAN, the last hole at a charge of +1 is bound hardly more deeply, if at all, than one that traps itself in the perfect crystal, which gains 2.01 eV with its self-interaction avoided. So it may belong or pass to the host, and that charge may not be stable. HSE06 often makes so wide a gap too narrow, by a few tenths of an eV or, in the widest, by over 2 eV, so levels may lie further from one edge or both than is given, and one just inside the true gap may be missed."]}, "run_times": {"this_property": ["Our DFT code, r²SCAN single point (20 atoms, 40 k-points): 8 s on 4 vCPUs (AMD EPYC).", "Our DFT code, HSE06 single point with band energies (20 atoms, 24 k-points, bands at 4 k-points): 82 s on 16 vCPUs (AMD EPYC).", "Our DFT code, r²SCAN single point with band energies (20 atoms, 90 k-points, bands at 4 k-points): 16 s on 4 vCPUs (AMD EPYC).", "Our DFT code, r²SCAN DFPT Γ-point phonons, permittivity and Born charges with their ground state (20 atoms, 40 k-points, further k-points of its own for the field's response): 41 s on 16 vCPUs (AMD EPYC).", "pydefect, finite-size charge corrections, 13 runs: 2 to 3 s each on 4 vCPUs (AMD EPYC), summing to 29 s.", "Its runs, timed or not, include those on the perfect crystal, and the semilocal search for the defect's structures."]}}